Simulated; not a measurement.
{"fragment": "CH3N(CH2)CH2CH2N", "formula": "C4H9N2", "face": "Ni₂Al₃(10-11)", "about": "Part of a network of reactions for the thermal atomic layer deposition of Ni2Al3 on itself. The slab was cut from the crystal at rev-vdW-DF2's lattice (a = 4.023, c = 4.895 Å), and is 8.5 Å thick, with its lowest 56% of atoms held and Al outermost. In rev-vdW-DF2 it had the lowest surface energy of 27 endings of 9 low-index faces that aren't polar, each in its smallest cell, at chemical potentials midway between those of the film's equilibria with its two neighbouring solids. In rev-vdW-DF2's tests of this slab with Cl, CO and an adatom, a finer k-mesh than the energies' moved an energy of adsorption by up to 0.01 eV (0.9%), a wider cell (where the site was the same) by 0.01 eV (0.9%), and more held layers by 0.04 eV (2.9%), where the percentages are of those energies' mean size.", "method": "Plane-wave PAW DFT. rev-vdW-DF2 made the structures and vibrations, from starts that learned potentials proposed, and r²SCAN+rVV10, optB88-vdW and RPBE are single points on those structures. optB88-vdW is close kin to rev-vdW-DF2, so their agreement shows little, and RPBE has no dispersion, so it binds large fragments too weakly. A star marks what is adsorbed. Each fragment is alone in its cell on a clean face, where a film that grows is crowded and rough. Energies are electronic, with no zero-point energy unless they say so. The slab is Al60Ni30, with its lowest 50 atoms held, in a cell of 1.21 nm² by 25 Å, with a dipole correction. Its k-mesh is 2×2 shifted for structures and 3×3 for energies, which are extrapolated from a Gaussian smearing of 0.2 eV. Each energy had a search for lower electronic states. rev-vdW-DF2's also tested for a magnet, and the other methods have spin only where it found one. Free molecules and solids were relaxed in rev-vdW-DF2 too, in cells and meshes of their own, and each method has one cutoff for them and the slab. Atoms count as bonded within 1.22 times the sum of their covalent radii plus 0.1 Å, and hollows of different stacking aren't told apart. Wavenumbers are with the slab held still, so by the reduced mass the stretch of a bond to one of its atoms is too low, by up to about half where that atom is much the lighter.", "search": "The learned potential PET-MAD relaxed 112 starts, which were made by docking it at random sites. It then tried 96 changes to the lowest. Another learned potential relaxed 144 more starts. DFT relaxed 3 of the proposed structures.", "known_errors": ["Against 9 binding energies of H, O and small molecules on Ru, Rh and Ir, derived from measurements, the mean absolute error was 0.33 eV (29% of the mean size) in rev-vdW-DF2, 0.49 (43%) in r²SCAN+rVV10, 0.33 (29%) in optB88-vdW and 0.29 (25%) in RPBE. In rev-vdW-DF2, all of them were too strong. RPBE's error is mostly that of NH₃ and two alkanes, which it binds too weakly or not at all. In rev-vdW-DF2, 7 differences between them of over 0.2 eV (0.61 on average) were 25% off, and 100% had the right sign. So rev-vdW-DF2 missed our pass mark (0.2 eV and 25%, with differences under 50% off and 85% right in sign). Trends between faces are barely tested. No measured case had a halogen, a precursor or a large ligand, or was on Mo or a compound.", "A random 75 early fragments were searched again, about three times as hard and from another seed. In rev-vdW-DF2 that found a state over 0.1 eV lower (3% of a mean formation energy) in 6 of them, by at most 0.8 eV. The larger ones among them had had about 50 to 65 starts on PET-MAD, where later ones have 112."], "first_starts_that_became_something_else_on_PET-MAD": {"cyclo[CH2CH2N(CH2)CH2NH]*": 6, "CH3N(CH2)CH2CN* + 2 H*": 4, "CH3N(CH2)CH2CHN* + H*": 2, "cyclo[CH2CH2N(CH3)CH2N]*": 2, "others": 2}, "formation_energy_eV": {"reaction": "4 CH4(g) + 2 NH3(g) → CH3N(CH2)CH2CH2N* + 6.5 H2(g)", "rev-vdW-DF2": 1.6, "r²SCAN+rVV10": 1.97, "optB88-vdW": 1.41, "RPBE": 3.83, "range": "2.42 eV, 110% of their mean size (0.56 eV without RPBE)", "signs": "agree"}, "in_rev-vdW-DF2": {"bonded": "C to 1 Al; N to 1 Al; N to 4 Al", "bonds_to_the_slab_Å": {"C1–Al(s)": [2.06], "N4–Al(s)": [2.09], "N15–Al(s)": [2.01, 2.1, 2.12, 2.16]}, "own_bonds_Å": {"C1–N4": 1.53, "N4–C5": 1.48, "N4–C9": 1.49, "C9–C12": 1.52, "C12–N15": 1.49}, "bader_charge_e": -2.57, "bader_charges_e": {"C1": -0.35, "N4": -1.11, "C5": 0.29, "C9": 0.28, "C12": 0.29, "N15": -1.99}, "work_function_eV": {"clean": 3.87, "with_it": 3.1}, "largest_move_of_a_slab_atom_Å": 0.39, "poses_and_their_eV_above_it_on_the_structures_mesh": [["C to 1 Al; N to 1 Al; N to 4 Al", 0.0], ["C to 1 Al; N to 1 Al; N to 4 Al", 0.05], ["C to 1 Al; N to 1 Al; N to 4 Al", 0.21]], "structure_Å": "C1 0.00 0.00 2.17; H2 0.90 -0.12 2.79; H3 -0.81 -0.54 2.69; N4 -0.37 1.48 2.14; C5 -1.65 1.72 2.85; H6 -1.54 1.44 3.92; H7 -2.43 1.09 2.40; H8 -1.95 2.77 2.77; C9 0.70 2.30 2.77; H10 1.67 1.87 2.45; H11 0.64 2.21 3.87; C12 0.64 3.75 2.31; H13 1.54 4.27 2.70; H14 -0.23 4.28 2.75; N15 0.59 3.80 0.82; Al(s) 0.18 -0.72 0.25; Al(s) -0.47 2.10 0.14; Al(s) 2.17 2.77 -0.11; Al(s) -1.14 4.74 -0.05; Al(s) 1.47 5.39 -0.06"}, "run_times": ["a search for a fragment's poses with the learned potential PET-MAD (105 atoms): 876 s on 16 vCPUs (AMD EPYC).", "relaxations with a learned potential, and not DFT (105 atoms): 26 s on one shared H100.", "rev-vdW-DF2 relaxation of a slab, 4 runs (90 to 105 atoms): 31 to 328 s each on 16 vCPUs (AMD EPYC, Intel Xeon).", "rev-vdW-DF2 single point on a slab, with a search for lower electronic states, 3 runs (90 to 105 atoms): 43 to 650 s each on 16 vCPUs (AMD EPYC, Intel Xeon).", "r²SCAN+rVV10 single point on a slab, with a search for lower electronic states, 2 runs (90 to 105 atoms): 135 to 332 s each on 16 vCPUs (AMD EPYC, Intel Xeon).", "optB88-vdW single point on a slab, with a search for lower electronic states, 2 runs (90 to 105 atoms): 32 to 65 s each on 16 vCPUs (AMD EPYC).", "RPBE single point on a slab, with a search for lower electronic states, 2 runs (90 to 105 atoms): 42 to 49 s each on 16 vCPUs (AMD EPYC).", "rev-vdW-DF2 force constants of an adsorbate by finite differences in the DFT code, 3 runs (105 atoms): 399 to 479 s each on 16 vCPUs (AMD EPYC)."]}